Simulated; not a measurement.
{"film": "amorphous In–Ga oxide (In:Ga = 1:2)", "defect": "an oxygen vacancy", "method": "Plane-wave PAW DFT in VASP 6.6.1, with the potentials In_d, Ga_d_GW, Zn, O and H, at 450 eV, in a periodic amorphous cell of about 72 metal atoms, made self-consistent at the one k-point (¼, ¼, ¼). Each run begins with a rough one in PBEsol, which in a charged cell gives a BRMIX warning, as it starts from neutral atoms. Every run is a single point at a structure that r²SCAN relaxed in our DFT code, in a cell that a learned potential had quenched. A defect's structure is a minimum from a search about one site. It needn't be the lowest there, nor its charge the stable one. The cell has one defect for about 100 O, and a uniform background cancels any charge. Its O are matched to the perfect film's by the least movement, which also names any vacant site, and a distance from the defect is from the nearest of that site and its H. r²SCAN and LAK are meta-GGAs, and HSE06 is a screened hybrid. A shift is a core electron's binding energy, as XPS sees it, less its element's mean in the perfect cell. An initial-state shift has no hole, and is that of the depth of r²SCAN's 1s level, for the metals too. A shift with the hole comes from the cost in total energy of taking an electron from one atom's O 1s, In 3d, Ga 2p or Zn 2p shell and out of the cell, while the valence electrons relax, without spin, and the atoms and the other core electrons are held. That cost less the 1s level's depth is set against its mean over eight O, or two atoms of that metal, drawn at random from the perfect cell, and the difference is added to the initial-state shift. A defect's cell is aligned with the perfect one on the levels of the half of the atoms that lie furthest from the defect. The atoms described are any hydroxyl's O, the nearest metal to any H on metal and, where electrons are trapped, the nearby metal or pair of metals whose spheres gain most s electrons in r²SCAN. Beside an H, those must also match the metals that hold the electrons in our DFT code. If that leaves no O or no metal, the most changed one is added, which is that within 4 Å whose 1s level the defect moves most, up or down. In, Ga and Zn count as bonded to O within 2.65, 2.35 and 2.5 Å, and to H within 2.45, 2.2 and 2.25, and H to O within 1.3.", "film's_making": "The film is modelled by 8 cubic, periodic and stoichiometric cells of 180 atoms, with no surface and no hydrogen of their own. A learned potential cooled each from a melt, at 10 K/ps from 1,900 to 700 K, at no pressure. r²SCAN relaxed the cells to zero pressure, though a cube keeps a shear stress of about 1 GPa, and aged them: it put a vacancy (neutral, and +2) or a proton at each O, or a hydride beside each metal atom, relaxed, undid that and relaxed again, and kept any form that was over 0.04 eV lower with no O–O or metal–metal bond. A wider search can still find lower ones. A sputtered or ALD film isn't made so, and its structure may differ.", "known_errors": "An initial-state shift can have the wrong sign beside a defect: in our first 450 or so defects, r²SCAN's hole added 0.4 to 1.0 eV at a hydroxyl, and took 0.3 to 1.0 eV from a metal with trapped electrons, 0.2 ± 0.1 from a hydride's metal and 0.1 ± 0.2 from an O beside a vacancy. Beside a charged defect that was alone, with no free carriers, the shifts would be roughly 0.2 eV higher for each positive charge and lower for each negative one, which can be 100% of them, and that isn't added. The few drawn atoms leave the zero of the shifts with a hole unsure by about 0.04 eV, or 8% of a shift of 0.5 eV. In five defects' cells, a cutoff of 600 eV or four k-points moved r²SCAN's shifts by at most 0.01 eV, or 2% of their mean size. Between gases, such shifts were within about 5% of those of PySCF with all electrons, though each metal had only two or three gases. No larger cell was tried, and no second code has repeated a film.", "lab_check": "Against hydroxyls' measured O 1s shifts in eight crystalline hydroxides and oxyhydroxides, r²SCAN's were 14% (0.16 eV) off on average, mostly too small, which passes our bar of 25%. LAK's and HSE06's were 12% off. In amorphous InGaZnO₄, ZnGa₂O₄ and ZnAl₂O₄, seven separations of O 1s from a metal's line, less the same in that metal's own oxide, were 92% (0.23 eV) off in r²SCAN, which misses that bar, though the sources themselves scatter by 0.1 to 0.3 eV. The shifts of metal–metal bonds in GaSe and InSe had the right sign and were 33% too small, but are too few for a test. No shift at a vacancy or a hydride was checked.", "series": "XPS shifts: oxygen vacancies in amorphous In–Ga oxide (In:Ga = 1:2)", "cell": {"name": "cell 2, site 164", "atoms_with_no_defect": "In24 Ga48 O108", "side_Å": 13.1, "film's_density_g/cm³": 5.82}, "charge": "0", "metals_about_the_vacant_site_in_the_perfect_film": "In2Ga", "atoms_within_4_Å_of_the_defect_or_described_below,_by_their_numbers_in_this_cell,_xyz_in_Å": "the vacant site: 0.00 0.00 0.00; Ga 46: 1.35 -0.65 0.63; In 1: -1.09 -1.53 -0.31; O 164: -2.26 0.54 -0.03; In 7: -0.92 2.24 0.10; O 97: 0.99 -0.53 2.49; O 163: 1.76 -0.13 -2.26; O 102: 2.78 0.54 0.43; Ga 35: 0.20 0.65 -2.95; O 171: -0.26 2.26 -2.07; O 144: -1.43 -0.12 -2.82; O 167: 2.41 -2.12 -0.14; O 84: 1.05 3.14 0.06; O 157: 0.18 -2.55 -2.19; Ga 69: 1.93 -2.03 -1.94; O 178: -1.59 2.12 2.17; O 166: -1.63 -2.84 1.29; O 78: -2.26 -0.27 2.82; In 21: -0.53 0.68 3.54; O 134: -2.96 -1.72 -1.23; Ga 24: -3.22 0.92 1.61; Ga 68: -3.24 0.10 -1.82; Ga 25: 2.99 2.45 0.27", "atoms": [{"line": "O 1s of atom 78", "is": "the most changed O within 4 Å", "neighbours_(and_how_many_O_each_metal_has)": "Ga at 1.95 Å (5 O), In at 2.10 Å (6 O), In at 2.11 Å (6 O)", "from_the_defect_Å": 3.62, "in_the_perfect_film": "Ga at 2.11 Å (5 O), In at 2.18 Å (6 O), In at 2.18 Å (6 O), In at 2.31 Å (5 O)", "moved_from_there_Å": 0.46, "initial-state_shift_in_r²SCAN_eV": -0.9, "of_which_the_change_from_the_perfect_film_eV": -0.53, "shift_with_the_hole_eV": {"r²SCAN": -1.09, "LAK": -1.08, "HSE06": -1.12}}, {"line": "In 3d of atom 1", "is": "a metal with a share of the trapped electrons", "neighbours": "O at 2.10, 2.14, 2.39 and 2.49 Å; nearest metal Ga at 2.75 Å", "from_the_defect_Å": 1.9, "in_the_perfect_film": "O at 2.06, 2.11, 2.12, 2.14 and 2.31 Å; nearest metal Ga at 3.08 Å", "moved_from_there_Å": 0.89, "s_electrons_gained_in_r²SCAN": 0.1, "initial-state_shift_in_r²SCAN_eV": 0.23, "of_which_the_change_from_the_perfect_film_eV": 0.12, "shift_with_the_hole_eV": {"r²SCAN": -0.3, "LAK": -0.3, "HSE06": -0.36}}, {"line": "Ga 2p of atom 46", "is": "a metal with a share of the trapped electrons", "neighbours": "O at 1.87, 1.90 and 1.97 Å; nearest metal In at 2.75 Å", "from_the_defect_Å": 1.62, "in_the_perfect_film": "O at 1.82, 1.84, 1.85 and 1.90 Å; nearest metal Ga at 3.07 Å", "moved_from_there_Å": 0.3, "s_electrons_gained_in_r²SCAN": 0.09, "initial-state_shift_in_r²SCAN_eV": 0.2, "of_which_the_change_from_the_perfect_film_eV": 0.27, "shift_with_the_hole_eV": {"r²SCAN": -0.34, "LAK": -0.42, "HSE06": -0.34}}], "other_atoms_within_4_Å": {"columns": "the atom (and its neighbours), its distance from the defect in Å, its initial-state shift in r²SCAN, and the change in that from the perfect film, in eV", "rows": ["O 164 (In2Ga2) 2.32 0.04 0.18", "In 7 (5 O, was 6 O) 2.43 0.48 0.19", "O 97 (In2Ga) 2.73 0.00 -0.12", "O 163 (Ga3) 2.87 0.72 0.10", "O 102 (Ga3) 2.87 0.07 -0.10", "Ga 35 (4 O) 3.02 0.16 0.02", "O 171 (In2Ga2) 3.08 0.59 0.11", "O 144 (InGa2) 3.16 -0.31 0.08", "O 167 (InGa2) 3.21 0.20 -0.29", "O 84 (In2Ga2) 3.32 0.34 0.10", "O 157 (InGa2) 3.37 -0.01 0.08", "Ga 69 (4 O) 3.41 0.23 -0.03", "O 178 (In3Ga) 3.43 0.14 -0.16", "O 166 (In2Ga) 3.52 -0.49 -0.32", "In 21 (6 O) 3.64 0.20 -0.32", "O 134 (In2Ga, was In2Ga2) 3.64 -0.71 -0.20", "Ga 24 (5 O) 3.71 -0.03 -0.04", "Ga 68 (6 O) 3.72 -0.24 0.17", "Ga 25 (5 O) 3.87 0.13 -0.04"]}, "initial-state_shifts_in_r²SCAN_of_the_cell's_107_O": {"mean_change_from_the_perfect_film_of_the_13_within_4_Å_eV": -0.08, "greatest_eV": {"here": 0.86, "at_the_same_sites_in_the_perfect_film": 0.82}, "number_over_+0.8_eV": {"here": 2, "at_the_same_sites_in_the_perfect_film": 1}}, "mean_seconds_for_one_hole_on_16_vCPUs,_with_the_last_two_starting_from_r²SCAN's_orbitals": {"the start in PBEsol": 434, "r²SCAN": 624, "LAK": 787, "HSE06": 3385}, "run_times": ["r²SCAN ground state, with core levels and field gradients, in VASP, 2 runs (179 to 180 atoms): 780 to 793 s each on 16 vCPUs (AMD EPYC, Intel Xeon).", "single points with a core hole in r²SCAN, then LAK, then HSE06, in VASP, 3 runs (179 atoms): 4,744 to 5,507 s each on 16 vCPUs (AMD EPYC).", "LAK ground state, with core levels and field gradients, in VASP (179 atoms): 1,026 s on 16 vCPUs (AMD EPYC).", "HSE06 ground state, with core levels and field gradients, in VASP (179 atoms): 3,847 s on 16 vCPUs (Intel Xeon)."]}